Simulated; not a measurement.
{"formula": "CdSO3", "space_group": "R-3", "property": "band gap under pressure", "method": {"name": "r²SCAN, from cells of slightly less and more volume with the shape and atoms relaxed, at 0 K", "program": "dft", "known_error": "In our tests of r²SCAN on nine mostly stiff crystals without moments, the gap's dE/d ln V was on average 1.0 eV from the measured one and its dE/dP 7 meV per GPa, though a soft crystal's error per GPa can be many times that."}, "notes": ["The remaining notes are on the crystal's structure and ground state.", "The gap in r²SCAN is typically 20 to 30% too narrow, by our tests."], "values": {"gap_slope_with_pressure_meV_per_GPa": 72.7, "gap_slope_with_log_volume_eV": -4.22, "least_direct_gap_slope_with_log_volume_eV": -4.98, "hydrostatic_bulk_modulus_GPa": 58.0}, "structure": {"cell": {"a": 13.352, "c": 8.318}, "sites": [["Cd", "18f", 0.046, 0.2672, 0.0945], ["S", "18f", 0.0158, 0.1735, 0.6947], ["O", "18f", 0.0126, 0.7331, 0.3588], ["O", "18f", 0.0283, 0.8542, 0.1298], ["O", "18f", 0.0927, 0.5743, 0.3824]], "relaxed_in": "r²SCAN", "starting_structure": "a calculated one from the Materials Project"}, "ground_state": {"method": "r²SCAN", "program": "dft", "energy_above_hull_meV_per_atom": 110, "band_gap_eV": 3.68, "magnetic_order": "none"}, "notes_on_the_results": {"notes": ["With 2% less and more volume (steps of 0.02 in ln V), and the shape and atoms relaxed, the pressure changes by +1.21 and −1.11 GPa, which is a bulk modulus of 58.0 GPa. Each 1% of volume changes a by 0.32% and c by 0.35%.", "The r²SCAN gap changes by +83 meV when squeezed and by −86 meV when stretched, so dE/d ln V is −4.22 eV and dE/dP is 72.7 meV per GPa.", "The least direct gap changes by +99 meV when squeezed and by −101 meV when stretched, so its dE/d ln V is −4.98 eV and its dE/dP is 85.8 meV per GPa."]}, "run_times": {"this_property": ["r²SCAN relaxation in a fixed cell, 5 runs (30 atoms, 5×5×5 k-mesh): from 17 s (2 steps) to 42 s (7 steps) on 16 vCPUs, summing to 2.4 min.", "r²SCAN single point with band energies, 3 runs (30 atoms, 3×3×3 k-mesh, bands at 29 k-points): 8 to 10 s each on 16 vCPUs (AMD EPYC), summing to 26 s.", "Together these used 45 vCPU-minutes."]}}